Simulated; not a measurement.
{"formula": "AgCuPdF6", "space_group": "P4_2nm", "property": "electric field gradients and quadrupole couplings", "method": {"name": "r²SCAN+U (U = 3 eV on Cu)", "program": "dft", "known_error": "In our tests on 74 crystals, none a known magnet or with a U, 83 quadrupole couplings lay typically 10% from the measured ones, but small ones can be far off, and in four salts with nearly degenerate d orbitals Fe's Mössbauer splittings were mostly 1.6 to 3 times too large."}, "notes": ["The gradients are for atoms at rest. Vzz is the tensor's principal value of largest size. A coupling is the size of eQVzz/h, for the isotope's tabulated quadrupole moment Q (Stone, IAEA, INDC(NDS)-0833, 2021). A site's number counts its element's sites in the structure's order.", "The gradients are those of the magnetic state, whose order, uneven filling of the orbitals or slight distortion can give a site a gradient or an asymmetry that the structure's symmetry forbids. Where it makes a site's atoms differ, the largest is given. An NQR line leaves out the hyperfine field of that order, which would split it.", "The remaining notes are on the crystal's structure and ground state.", "r²SCAN+U can choose the wrong magnetic order, or give one to a crystal that really has none."], "caution": "Some of these results are doubtful; see the notes after them.", "structure": {"cell": {"a": 4.838, "c": 10.147}, "sites": [["Ag", "2a", 0, 0, 0], ["Cu", "2a", 0, 0, 0.3339], ["Pd", "2a", 0, 0, 0.6729], ["F", "4c", 0.1864, 0.1864, 0.5043], ["F", "4c", 0.2047, 0.2047, 0.1821], ["F", "4c", 0.223, 0.223, 0.8247]], "relaxed_in": "r²SCAN+U (U = 3 eV on Cu)", "starting_structure": "a calculated one from the Alexandria database"}, "values": {"sites": {"Ag": {"Vzz_1e21_V_per_m2": 10.5, "asymmetry": 0.27}, "Cu": {"Vzz_1e21_V_per_m2": 25.2, "asymmetry": 0.16, "Vzz_axis": "at right angles to c (towards a neighbouring F)", "isotope": "63Cu", "quadrupole_coupling_size_MHz": 134, "highest_NQR_line_MHz": 67.4}, "Pd": {"Vzz_1e21_V_per_m2": null}, "F1": {"Vzz_1e21_V_per_m2": -11.3, "asymmetry": 0.8}, "F2": {"Vzz_1e21_V_per_m2": 14.6, "asymmetry": 0.61}, "F3": {"Vzz_1e21_V_per_m2": 12.9, "asymmetry": 0.7}}}, "ground_state": {"method": "r²SCAN+U", "program": "dft", "energy_above_hull_meV_per_atom": 65, "magnetic_order": "ferrimagnetic"}, "notes_on_the_results": {"notes": ["In 10²¹ V/m², Vzz comes out as −2.19 (asymmetry 0.55) at Pd. That isn't given as a value, since it's what is left of large parts that cancel, on which our codes have disagreed.", "By Löwdin's projections, Cu's d orbitals hold 9.16 electrons, and dxy + dx²−y² − (dxz + dyz)/2 − dz² is +0.75, with z along the axis of Vzz. These counts move charge from anions to cations, so they compare only between sites with like neighbours, and to about 0.03 electron. A positive imbalance makes Vzz more positive, but uneven p orbitals, which aren't counted, often outweigh it.", "At Ag, F1, F2 and F3, a coarser mesh of k-points may change the gradient by up to a quarter, or by 0.04 × 10²¹ V/m² where it is small.", "The remaining notes are on the crystal's structure and ground state.", "The electrons with a U may settle in several states, and this is the lowest that a search found in this cell.", "The crystal comes out as a metal with its U, which suits insulators: a U favours moments, and an order of charges or orbitals that would open a gap can be missed."]}, "run_times": {"this_property": ["r²SCAN+U single point with electric field gradients, 2 runs (18 atoms, spin-polarised): 1.8 min (784 k-points) and 1.8 min (384 k-points) on 16 vCPUs (AMD EPYC).", "r²SCAN+U single point (18 atoms, 400 k-points, spin-polarised): 65 s on 16 vCPUs (AMD EPYC).", "Together these used 74 vCPU-minutes."]}}